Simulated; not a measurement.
{"property": "binding of a point defect to a dislocation", "host": "GaAs", "host_structure": "zinc-blende", "dislocation": "30° Shockley partial", "burgers_vector": "1/6⟨112⟩, 2.31 Å long", "line": "⟨110⟩", "glide_plane": "{111}", "core": "As core", "form": "glide set, with its core atoms paired along the line", "defect": "Mg in place of Ga", "series": ["Substitutes for Ga, and its vacancy, at the 30° Shockley partial (As core) in GaAs, by defect", "Mg in place of Ga at the dislocations of GaAs, by dislocation"], "definition": "The defect's energy in the perfect crystal less that at its best place found at the core, each over the same cell without it, so that a positive value means attraction. The defect is defined by the atoms added and removed, and may take any shape. The main value has the Fermi level at the middle of each method's own gap, and on each side the charge that HSE06 makes stable there, among those found. The cores' own bands keep their filling.", "cell": "A periodic cell of 576 atoms, 16.0 Å long along the line, has two straight dislocations of opposite sign, joined by a ribbon of intrinsic stacking fault. Each lies 19 Å from the nearest other, and the cell was strained to cancel its mean stress, except along the line. The two cores are chemically unlike, and can carry opposite charges, which shifts each one's electrostatic potential. One dislocation takes the defect.", "method": "Plane-wave PAW DFT in our DFT code, at 0 K, with no vibrations or spin–orbit coupling. Every run has a cutoff of 330 eV (the middle of its fade, and below the program's default for many elements), with our DFT code's larger frozen core for As, and Gaussian smearing of 0.01 eV. r²SCAN relaxed the structures, at its own lattice. The values in HSE06 and a dielectric-dependent r²SCAN hybrid (8.6% exact exchange, which is 1/ε∞ in r²SCAN) are single points on those. Each supercell's energy follows our DFT code's search for lower electronic states, magnetic ones included. The reference is a perfect supercell of 576 atoms with the same length along the line. Forces are under 0.02 eV/Å, at the k-point (¼, ¼, ¼). Charged cells have Kumagai and Oba's correction, with r²SCAN's static permittivity (a mean of 13.7), and the two cells are aligned by the potential at the atoms farthest from the cores. A charge counts only where our own test finds its carriers bound to the defect, and not spread through the cell or along a core. A carrier that only a hybrid's own relaxation would trap is missed.", "search": "At the core the learned potential PET-MAD made 67 relaxations, from unlike sites and from random leaps. At each charge of the main search another learned potential relaxed 47 starts. DFT relaxed 20 structures: the lowest of those and some sites picked for their strain or bonding, and at other charges its own lowest and some with a bond opened. The perfect crystal was searched likewise, with 3 in DFT.", "known_errors": "This kind of calculation missed its small check against measurements. In Si, r²SCAN binds neutral O 44% and neutral B 90% more strongly than measured, and neutral Au 53% more weakly, though measurements average over sites. A weaker check of sites, mostly against images of nitride alloys, passed with 9 of 10: in eight cases in GaN, AlN and diamond (four from one experiment) r²SCAN puts the solute on the observed side of the core, as its size alone would, and in GaN it picks the dislocation that gathers more Al, but not the one that gathers more Mg. Binding energies in other hosts, and the charge levels, are unchecked. In 15 repeats, a cell with 1.8 times the atoms changed r²SCAN's binding by 0.025 eV (3%) on average, and by up to 0.08 eV (20%) for a charged dopant in GaAs. In 5, a longer line changed it by 0.016 eV (1%) on average. In 29 random cases, two searches from different seeds, one twice as wide and neither with exchanges of atoms, gave main values within 0.05 eV in 25. For a vacancy and an interstitial in SiC they differed by 0.6 and 0.7 eV (19 and 66%). In 6 cases the energy at some charge differed by over 0.1 eV, so the other charges and the levels are less sure. On 67 bindings in 14 semiconductors, r²SCAN in VASP differed by 0.024 eV (2%) on average, and at most by 0.18 eV (43%), for Cu in InP. That leaves out five in which VASP ended in another spin state, and those in which it gave no value. In 58 tests of r²SCAN, PBEsol and RPBE on small cells, these settings gave forces within 0.5% of those at 600 eV with the default cores.", "doubts": ["A charged defect's binding here includes the electrostatic potential of a charged line, which depends on the distance to the other core, and in a real crystal on its screening."], "charge": {"at_the_core": -1, "in_the_perfect_crystal": -1}, "binding_energy_eV": {"r²SCAN": 0.56, "HSE06": 0.58, "dielectric-dependent r²SCAN hybrid": 0.58}, "agreement": "All find attraction. They span 0.02 eV, or 3% of their mean size.", "by_charge": {"+1": {"r²SCAN at the core": "leaves holes in a band", "r²SCAN in the perfect crystal": "leaves holes in a band"}, "0": {"r²SCAN at the core": "leaves holes in a band", "r²SCAN in the perfect crystal": "leaves holes in a band"}, "−1": {"r²SCAN at the core": "4 As at 2.56–2.61 Å, 0.0 μB", "r²SCAN in the perfect crystal": "4 As at 2.54 Å, 0.0 μB", "binding_eV": {"r²SCAN": 0.56, "HSE06": 0.58}}, "−2": {"r²SCAN at the core": "4 As at 2.56–2.62 Å, 1.0 μB, but not stable while the clean core is neutral, so the core itself may hold these carriers", "r²SCAN in the perfect crystal": "not calculated"}, "−3": {"r²SCAN at the core": "5 As at 2.55–3.10 Å, 0.0 μB, but not stable while the clean core is neutral, so the core itself may hold these carriers", "r²SCAN in the perfect crystal": "not calculated"}}, "charge_levels": {"about": "Transitions between the charges that count, in eV above the perfect crystal's valence edge, so with no shallow, hydrogen-like ones. HSE06 has only the charges that r²SCAN makes stable in or near its gap, at the core or in the crystal. The core's are given only within the window in which the clean core stays neutral, as judged by the clean array's bands and by opening a bond to trap two carriers.", "r²SCAN": {"crystal's_gap": 0.96, "in_the_perfect_crystal": "none found", "window": [0.1, 0.65], "at_the_core": "none found", "binding_eV_with_the_Fermi_level_at_the_window's_ends": [0.56, 0.56]}, "HSE06": {"crystal's_gap": 1.36, "in_the_perfect_crystal": "none found", "window": [0.12, 0.93], "at_the_core": "none found", "binding_eV_with_the_Fermi_level_at_the_window's_ends": [0.58, 0.58]}}, "by_place": {"about": "r²SCAN's binding at each unlike place that it relaxed, with the charge −1 there and in the perfect crystal. It leaves out 2 where the defect didn't hold that charge or the other dislocation changed, which may be lower.", "columns": ["x from the core's middle (Å)", "y", "the clean site's volume (% over the crystal's)", "nearest atoms", "binding (eV)"], "rows": [[-2.2, 0.0, 8.0, "4 As at 2.56–2.61 Å", 0.56], [1.8, 0.0, 8.4, "4 As at 2.56–2.61 Å", 0.56], [2.1, 0.1, -0.6, "4 As at 2.53–2.55 Å", 0.2], [-8.3, -9.8, 0.0, "4 As at 2.53–2.54 Å", 0.02, "between the dislocations"], [1.0, -6.8, -2.8, "4 As at 2.50–2.52 Å", -0.09]]}, "structures_in_r²SCAN": {"about": "Of the main states. Atoms are given in Å from the guest, with z along the line, and at the core y normal to {111}. The crystal's nearest neighbours are 2.45 Å apart. A Löwdin charge depends on its basis, and suits only a comparison of the two places.", "clean_core": {"period_ang": 8.02, "in_8.02_ang_of_line": {"rings_of_3_4_5_or_7_atoms": {"5": 3}, "atoms_without_their_four_usual_neighbours": {"As bonded to 1 As and 3 Ga": 2}}, "shortest_and_longest_bonds_ang": {"Ga–As": [2.4, 2.56], "As–As": [2.53, 2.53]}, "least_and_greatest_bond_angle_deg": [91, 124]}, "at_the_core": {"ang_from_the_core's_middle": 2.3, "side": "level with its middle", "clean_site's_Voronoi_volume_percent_over_the_crystal's": 8.0, "clean_site's_neighbours": {"As": 4}, "electron's_potential_energy_at_the_clean_site_over_the_far_atoms'_eV": -0.3, "nearest_atoms": "4 As at 2.56–2.61 Å", "ang_off_its_site": 0.04, "host_atoms_that_moved_over_0.3_bonds": 0, "Lowdin_charge_e": 1.43, "moment_added_to_the_cell_muB": 0.0, "charge_correction_eV": 0.05, "atoms": ["Mg 0.00 0.00 0.00", "As 0.32 2.48 0.58", "As -1.37 -0.93 -1.96", "As -1.16 -0.87 2.12", "As 2.11 -1.05 -1.13", "Ga -0.89 3.25 -1.44", "Ga -0.17 -0.04 -3.84", "Ga 2.05 -3.40 -0.42", "Ga -3.58 -0.03 -1.83", "Ga -1.36 -3.30 1.97", "Ga -3.44 -0.02 2.21", "As -0.27 -4.15 -0.11", "Ga -1.43 -3.35 -2.09", "Ga -0.22 -0.01 4.20", "As 0.25 2.40 -3.46", "Ga -0.90 3.30 2.51", "Ga 2.65 3.21 0.84", "As 2.03 -1.07 -3.61", "Ga 4.27 -0.07 -0.75", "As -3.26 2.43 -1.55"]}, "in_the_perfect_crystal": {"nearest_atoms": "4 As at 2.54 Å", "ang_off_its_site": 0.0, "host_atoms_that_moved_over_0.3_bonds": 0, "Lowdin_charge_e": 1.43, "moment_added_to_the_cell_muB": 0.0, "charge_correction_eV": 0.05, "atoms": ["Mg 0.00 0.00 0.00", "As 1.20 -0.85 2.07", "As 1.20 -0.85 -2.07", "As -2.39 -0.85 0.00", "As 0.00 2.54 0.00", "Ga 0.03 -0.02 -4.01", "Ga 0.03 -0.02 4.01", "Ga -3.49 -0.02 -1.99", "Ga -1.14 3.30 -1.99", "Ga -3.49 -0.02 1.99", "Ga -1.14 3.30 1.99", "Ga -2.35 -3.27 0.00", "Ga 2.30 3.30 0.00", "Ga 3.47 -0.02 -2.03", "Ga 3.47 -0.02 2.03", "Ga 1.18 -3.27 -2.03", "Ga 1.18 -3.27 2.03"]}}, "run_times": ["r²SCAN relaxation of the host alone in the dipole's cell, with a search for lower electronic states, in our DFT code (576 atoms): 48 s on one H200.", "a search of a defect's sites and shapes, with the learned potential PET-MAD, 2 runs (576 atoms): 307 to 343 s each on 16 vCPUs (AMD EPYC).", "r²SCAN relaxation of the defect in the dipole's cell, with a search for lower electronic states, in our DFT code, 14 runs (576 atoms): 44 to 105 s each on one H200.", "relaxations with a learned potential, and not DFT, 8 runs (576 atoms): 4 to 10 s each on one shared H100.", "r²SCAN relaxation of the defect in the dipole's cell, with a search for lower electronic states, in our DFT code, 6 runs (576 atoms): 47 to 110 s each on one H100.", "r²SCAN relaxation of the host after the guest has left, in the dipole's cell, with a search for lower electronic states, in our DFT code (576 atoms): 50 s on one H100.", "HSE06 single point of the defect in the dipole's cell, with a search for lower electronic states, in our DFT code, 2 runs (576 atoms): 111 to 116 s each on one H100.", "HSE06 single point of the host alone in the dipole's cell, with a search for lower electronic states, in our DFT code (576 atoms): 93 s on one H100.", "r²SCAN relaxation of carriers that the clean core traps, in the dipole's cell, with a search for lower electronic states, in our DFT code (576 atoms): 52 s on one H200.", "r²SCAN relaxation of carriers that the clean core traps, in the dipole's cell, with a search for lower electronic states, in our DFT code (576 atoms): 54 s on one H100.", "HSE06 single point of carriers that the clean core traps, in the dipole's cell, with a search for lower electronic states, in our DFT code (576 atoms): 89 s on one H200.", "dielectric-dependent r²SCAN hybrid single point of the defect in the dipole's cell, with a search for lower electronic states, in our DFT code (576 atoms): 128 s on one H100.", "dielectric-dependent r²SCAN hybrid single point of the host alone in the dipole's cell, with a search for lower electronic states, in our DFT code (576 atoms): 113 s on one H200.", "r²SCAN relaxation of the host alone in the perfect supercell, with a search for lower electronic states, in our DFT code (576 atoms): 41 s on one H100.", "r²SCAN relaxation of the defect in the perfect supercell, with a search for lower electronic states, in our DFT code, 2 runs (576 atoms): 45 to 92 s each on one H200.", "r²SCAN relaxation of the defect in the perfect supercell, with a search for lower electronic states, in our DFT code (576 atoms): 62 s on one H100.", "HSE06 single point of the defect in the perfect supercell, with a search for lower electronic states, in our DFT code (576 atoms): 100 s on one H200.", "HSE06 single point of the host alone in the perfect supercell, with a search for lower electronic states, in our DFT code (576 atoms): 87 s on one H200.", "dielectric-dependent r²SCAN hybrid single point of the defect in the perfect supercell, with a search for lower electronic states, in our DFT code (576 atoms): 122 s on one H200.", "dielectric-dependent r²SCAN hybrid single point of the host alone in the perfect supercell, with a search for lower electronic states, in our DFT code (576 atoms): 114 s on one H200."]}